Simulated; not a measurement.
{"pair": "Ar–Nb", "atomic_numbers": [18, 41], "series": ["Short-range repulsion between Ar and another atom", "Short-range repulsion between Nb and another atom"], "about": "The energy of two neutral atoms as they're pushed together, over that of the separate atoms in the same method. It sets how an ion scatters and slows in plasma etching, sputtering and implantation. Each value is that of the lowest electronic state found with the nuclei at rest. A real collision can be too fast to stay in that state, and can eject electrons, and in a solid the neighbours change the last few eV.", "method": "All-electron calculations in PySCF, spin-unrestricted, with scalar relativity (spin-free X2C), Gaussian nuclei, density fitting and no spin–orbit coupling. The basis is Dyall's uncontracted all-electron triple-zeta one, to which we added even-tempered diffuse functions, and d and f functions in its gaps. It has no counterpoise correction. Of the functionals, r²SCAN is the main one, and only ωB97M-V has a term for dispersion.", "search": "At each distance r²SCAN searched the spins and the numbers of filled σ, π, δ and φ orbitals, in the like double-zeta basis, with real orbitals and the symmetry C2v. It moved one electron at a time, tried the neighbouring distances' configurations and orbitals, and tried opposite spins on the two atoms. The other methods ranked up to twelve of its configurations within 2 eV of its lowest, in that basis. Its own lowest few and each of theirs were then run in the triple-zeta basis, where each method gives its lowest. They all start from r²SCAN's orbitals, so they can miss a state that it puts higher or lacks, as where Hartree–Fock would part the two spins further, or slide into another of the same symmetry. No solution's stability was tested, so one may be a saddle point, and too high. For each free atom, up to eight within 2 eV were run in every method. A d-block atom was also run from every high-spin filling of its s and d orbitals, and of their hybrids. Under about 100 eV, Hartree–Fock then made a like search of its own for the pair, and gives the lower of its two results. MP2 and CCSD(T) weren't run on that search's states.", "correlated_methods": "CCSD(T) is unrestricted MP2 in the triple-zeta basis, plus the difference between CCSD(T) and MP2 in the double-zeta one, without its highest empty orbitals. For the pair it's the lowest over the configurations that are lowest in r²SCAN, ωB97M-V or MP2. A run with an amplitude over 0.6 has broken down, and isn't counted, for the pair or for an atom. CCSD(T) also needs the same Hartree–Fock determinant in both bases. So under 100 eV it isn't given where a jump in the difference between their MP2 correlation energies suggests otherwise, as at about 0.2% of points. MP2 and CCSD(T) correlate the outer 21 of the 59 electrons, and are given only at distances where a gap still lies between those and the rest. In MP2 tests of four heavy pairs that freeze shallow shells, that raised the repulsion by up to 4% at 20 to 110 eV, and by up to 16% at a few eV.", "formulas": "ZBL, Kr–C and Molière aren't calculations of this pair. They're the general screened Coulomb formulas that simulators of sputtering and implantation use, with the last two on Firsov's screening length, as in SDTrimSP's manual (Mutzke et al., report IPP 2019-02).", "numerical_checks": "A sample of 89 pairs was searched again, about twice as widely. Atoms with open d shells are the hardest to search, and there is one such atom in 39 of those pairs, and two in 14. Of the sample's 1845 distances, the second search was over 0.05 eV lower at 5 (at worst by 0.08 eV, for Mg–La at 2.2 Å, or 4% of its energy of 2.11 eV), and the first at 4 (at worst by 0.12 eV, for Br–Zr at 2 Å, or 7.1% of its energy of -1.67 eV). At 24 test geometries of 12 pairs, a much finer grid, exact integrals on the same density, and dropping fewer nearly dependent functions each moved r²SCAN's repulsion by at most 0.004 eV, and at most 0.7%.", "lab_check": "This sort of pair hasn't been checked against measurements, which we have only for pairs of noble gases. Pairs of noble gases missed our check against 26 curves of 14 pairs, which were fitted to the scattering of fast beams between 1954 and 1974, and mostly come from one review (Leonas, Sov. Phys. Usp. 15, 266 (1973)). At the middles of those curves, from 0.4 to 78 eV, r²SCAN's closest approach is off by a mean 5.4% (the mark was 5%, the signed mean is +3.7% and the worst 13%), CCSD(T)'s by 5.4% and the ZBL formula's by 9.7%. In its changes between pairs, of a mean 0.61 Å, r²SCAN is off by 21% (the mark was a third), with the right sign in 219 of the 222 over 0.1 Å.", "free_atoms_in_r²SCAN": {"Ar": {"spin": 0, "highest_filled_level_eV": -10.71}, "Nb": {"spin": 5, "highest_filled_level_eV": -3.62}}, "energies_eV": [{"distance_Å": 0.25, "r²SCAN": 7997.4, "LDA": 7979.0, "PBE0": 7993.6, "ωB97M-V": 7998.0, "Hartree–Fock": 8006.7, "ZBL": 7994.5, "Kr–C": 7949.7, "Molière": 7910.8}, {"distance_Å": 0.3, "r²SCAN": 5267.0, "LDA": 5250.5, "PBE0": 5263.9, "ωB97M-V": 5267.7, "Hartree–Fock": 5276.4, "ZBL": 5207.3, "Kr–C": 5222.2, "Molière": 5366.3}, {"distance_Å": 0.35, "r²SCAN": 3675.8, "LDA": 3660.7, "PBE0": 3673.4, "ωB97M-V": 3676.6, "Hartree–Fock": 3687.2, "MP2": 3682.5, "CCSD(T)": 3683.5, "ZBL": 3538.7, "Kr–C": 3571.3, "Molière": 3810.4}, {"distance_Å": 0.4, "r²SCAN": 2581.9, "LDA": 2570.0, "PBE0": 2579.8, "ωB97M-V": 2582.0, "Hartree–Fock": 2588.8, "MP2": 2585.7, "CCSD(T)": 2586.1, "ZBL": 2485.7, "Kr–C": 2518.1, "Molière": 2794.8}, {"distance_Å": 0.45, "r²SCAN": 1837.1, "LDA": 1827.4, "PBE0": 1835.5, "ωB97M-V": 1837.2, "Hartree–Fock": 1842.4, "MP2": 1839.1, "CCSD(T)": 1839.6, "ZBL": 1793.2, "Kr–C": 1819.5, "Molière": 2098.6}, {"distance_Å": 0.5, "r²SCAN": 1348.2, "LDA": 1340.1, "PBE0": 1347.3, "ωB97M-V": 1348.7, "Hartree–Fock": 1353.0, "MP2": 1349.7, "CCSD(T)": 1350.3, "ZBL": 1322.3, "Kr–C": 1341.6, "Molière": 1603.6}, {"distance_Å": 0.6, "r²SCAN": 785.0, "LDA": 778.9, "PBE0": 784.7, "ωB97M-V": 785.8, "Hartree–Fock": 790.6, "MP2": 786.2, "CCSD(T)": 787.2, "ZBL": 757.0, "Kr–C": 766.0, "Molière": 971.5}, {"distance_Å": 0.7, "r²SCAN": 487.5, "LDA": 481.8, "PBE0": 487.1, "ωB97M-V": 487.9, "Hartree–Fock": 493.4, "MP2": 488.4, "CCSD(T)": 489.4, "ZBL": 456.6, "Kr–C": 460.4, "Molière": 608.6}, {"distance_Å": 0.8, "r²SCAN": 310.1, "LDA": 305.4, "PBE0": 309.8, "ωB97M-V": 310.5, "Hartree–Fock": 315.8, "MP2": 311.0, "CCSD(T)": 311.9, "ZBL": 286.2, "Kr–C": 287.7, "Molière": 390.1}, {"distance_Å": 0.9, "r²SCAN": 197.6, "LDA": 193.4, "PBE0": 197.3, "ωB97M-V": 197.9, "Hartree–Fock": 203.5, "MP2": 197.8, "CCSD(T)": 199.0, "ZBL": 184.9, "Kr–C": 185.1, "Molière": 254.2}, {"distance_Å": 1.0, "r²SCAN": 128.1, "LDA": 124.0, "PBE0": 127.8, "ωB97M-V": 128.3, "Hartree–Fock": 133.9, "MP2": 127.4, "CCSD(T)": 128.8, "ZBL": 122.3, "Kr–C": 121.9, "Molière": 167.8}, {"distance_Å": 1.1, "r²SCAN": 85.67, "LDA": 82.52, "PBE0": 85.34, "ωB97M-V": 85.91, "Hartree–Fock": 90.13, "MP2": 85.42, "CCSD(T)": 86.33, "ZBL": 82.65, "Kr–C": 81.68, "Molière": 111.9}, {"distance_Å": 1.2, "r²SCAN": 57.75, "LDA": 54.97, "PBE0": 57.53, "ωB97M-V": 58.03, "Hartree–Fock": 61.86, "MP2": 57.44, "CCSD(T)": 58.29, "ZBL": 56.86, "Kr–C": 55.48, "Molière": 75.22}, {"distance_Å": 1.3, "r²SCAN": 39.45, "LDA": 36.72, "PBE0": 39.14, "ωB97M-V": 39.42, "Hartree–Fock": 43.47, "MP2": 38.95, "CCSD(T)": 39.64, "ZBL": 39.76, "Kr–C": 38.1, "Molière": 50.93}, {"distance_Å": 1.4, "r²SCAN": 27.12, "LDA": 24.66, "PBE0": 26.83, "ωB97M-V": 27.03, "Hartree–Fock": 30.84, "MP2": 26.6, "CCSD(T)": 27.21, "ZBL": 28.22, "Kr–C": 26.38, "Molière": 34.69}, {"distance_Å": 1.5, "r²SCAN": 18.58, "LDA": 16.52, "PBE0": 18.47, "ωB97M-V": 18.57, "Hartree–Fock": 21.84, "MP2": 18.21, "CCSD(T)": 18.7, "ZBL": 20.3, "Kr–C": 18.4, "Molière": 23.75}, {"distance_Å": 1.6, "r²SCAN": 12.62, "LDA": 10.99, "PBE0": 12.59, "ωB97M-V": 12.73, "Hartree–Fock": 15.38, "MP2": 12.49, "CCSD(T)": 12.83, "ZBL": 14.8, "Kr–C": 12.91, "Molière": 16.33}, {"distance_Å": 1.8, "r²SCAN": 5.563, "LDA": 4.42, "PBE0": 5.549, "ωB97M-V": 5.876, "Hartree–Fock": 7.447, "MP2": 5.578, "CCSD(T)": 5.854, "ZBL": 8.128, "Kr–C": 6.438, "Molière": 7.812}, {"distance_Å": 2.0, "r²SCAN": 2.257, "LDA": 1.435, "PBE0": 2.266, "ωB97M-V": 2.465, "Hartree–Fock": 3.518, "MP2": 2.277, "CCSD(T)": 2.425, "ZBL": 4.643, "Kr–C": 3.257, "Molière": 3.783}, {"distance_Å": 2.2, "r²SCAN": 0.807, "LDA": 0.225, "PBE0": 0.841, "ωB97M-V": 0.952, "Hartree–Fock": 1.66, "MP2": 0.837, "CCSD(T)": 0.909, "ZBL": 2.737, "Kr–C": 1.666, "Molière": 1.851}, {"distance_Å": 2.4, "r²SCAN": 0.226, "LDA": -0.176, "PBE0": 0.28, "ωB97M-V": 0.337, "Hartree–Fock": 0.816, "MP2": 0.264, "CCSD(T)": 0.296, "ZBL": 1.656, "Kr–C": 0.86, "Molière": 0.913}, {"distance_Å": 2.6, "r²SCAN": 0.022, "LDA": -0.248, "PBE0": 0.086, "ωB97M-V": 0.117, "Hartree–Fock": 0.44, "MP2": 0.061, "CCSD(T)": 0.074, "ZBL": 1.021, "Kr–C": 0.447, "Molière": 0.453}, {"distance_Å": 2.8, "r²SCAN": -0.035, "LDA": -0.216, "PBE0": 0.03, "ωB97M-V": 0.052, "Hartree–Fock": 0.268, "MP2": -0.002, "CCSD(T)": 0.003, "ZBL": 0.64, "Kr–C": 0.234, "Molière": 0.227}], "closest_approach": {"about": "The turning point of a head-on collision with that energy in the centre-of-mass frame, by interpolating each method's energies.", "values": [{"energy_eV": 1, "distance_Å": {"r²SCAN": 2.161, "LDA": 2.052, "PBE0": 2.166, "ωB97M-V": 2.19, "Hartree–Fock": 2.34, "MP2": 2.166, "CCSD(T)": 2.181, "ZBL": 2.609, "Kr–C": 2.354, "Molière": 2.374}, "formulas'_errors_in_%_of_r²SCAN's_distance": {"ZBL": 20.8, "Kr–C": 9.0, "Molière": 9.9}, "of_the_methods_but_Hartree–Fock": {"spread_in_%_of_r²SCAN's_distance": 6.4, "against_ZBL": "all stop the atoms closer together"}}, {"energy_eV": 3, "distance_Å": {"r²SCAN": 1.939, "LDA": 1.875, "PBE0": 1.939, "ωB97M-V": 1.956, "Hartree–Fock": 2.042, "MP2": 1.941, "CCSD(T)": 1.953, "ZBL": 2.165, "Kr–C": 2.024, "Molière": 2.065}, "formulas'_errors_in_%_of_r²SCAN's_distance": {"ZBL": 11.6, "Kr–C": 4.4, "Molière": 6.5}, "of_the_methods_but_Hartree–Fock": {"spread_in_%_of_r²SCAN's_distance": 4.2, "against_ZBL": "all stop the atoms closer together"}}, {"energy_eV": 10, "distance_Å": {"r²SCAN": 1.658, "LDA": 1.622, "PBE0": 1.658, "ωB97M-V": 1.663, "Hartree–Fock": 1.719, "MP2": 1.657, "CCSD(T)": 1.665, "ZBL": 1.729, "Kr–C": 1.673, "Molière": 1.733}, "formulas'_errors_in_%_of_r²SCAN's_distance": {"ZBL": 4.3, "Kr–C": 0.9, "Molière": 4.5}, "of_the_methods_but_Hartree–Fock": {"spread_in_%_of_r²SCAN's_distance": 2.6, "against_ZBL": "all stop the atoms closer together"}}, {"energy_eV": 30, "distance_Å": {"r²SCAN": 1.373, "LDA": 1.351, "PBE0": 1.37, "ωB97M-V": 1.372, "Hartree–Fock": 1.408, "MP2": 1.368, "CCSD(T)": 1.374, "ZBL": 1.382, "Kr–C": 1.365, "Molière": 1.438}, "formulas'_errors_in_%_of_r²SCAN's_distance": {"ZBL": 0.6, "Kr–C": -0.6, "Molière": 4.7}, "of_the_methods_but_Hartree–Fock": {"spread_in_%_of_r²SCAN's_distance": 1.7, "against_ZBL": "all stop the atoms closer together"}}, {"energy_eV": 100, "distance_Å": {"r²SCAN": 1.061, "LDA": 1.052, "PBE0": 1.06, "ωB97M-V": 1.062, "Hartree–Fock": 1.073, "MP2": 1.06, "CCSD(T)": 1.063, "ZBL": 1.051, "Kr–C": 1.049, "Molière": 1.128}, "formulas'_errors_in_%_of_r²SCAN's_distance": {"ZBL": -1.0, "Kr–C": -1.1, "Molière": 6.3}, "of_the_methods_but_Hartree–Fock": {"spread_in_%_of_r²SCAN's_distance": 1.0, "against_ZBL": "all stop the atoms farther apart"}}, {"energy_eV": 300, "distance_Å": {"r²SCAN": 0.807, "LDA": 0.804, "PBE0": 0.807, "ωB97M-V": 0.808, "Hartree–Fock": 0.812, "MP2": 0.808, "CCSD(T)": 0.809, "ZBL": 0.79, "Kr–C": 0.791, "Molière": 0.861}, "formulas'_errors_in_%_of_r²SCAN's_distance": {"ZBL": -2.2, "Kr–C": -2.1, "Molière": 6.6}, "of_the_methods_but_Hartree–Fock": {"spread_in_%_of_r²SCAN's_distance": 0.6, "against_ZBL": "all stop the atoms farther apart"}}, {"energy_eV": 1000, "distance_Å": {"r²SCAN": 0.553, "LDA": 0.552, "PBE0": 0.553, "ωB97M-V": 0.553, "Hartree–Fock": 0.554, "MP2": 0.554, "CCSD(T)": 0.554, "ZBL": 0.549, "Kr–C": 0.551, "Molière": 0.594}, "formulas'_errors_in_%_of_r²SCAN's_distance": {"ZBL": -0.8, "Kr–C": -0.4, "Molière": 7.3}, "of_the_methods_but_Hartree–Fock": {"spread_in_%_of_r²SCAN's_distance": 0.3, "against_ZBL": "all stop the atoms farther apart"}}, {"energy_eV": 3000, "distance_Å": {"r²SCAN": 0.3786, "LDA": 0.3779, "PBE0": 0.3785, "ωB97M-V": 0.3786, "Hartree–Fock": 0.379, "MP2": 0.3787, "CCSD(T)": 0.3788, "ZBL": 0.3729, "Kr–C": 0.3745, "Molière": 0.3882}, "formulas'_errors_in_%_of_r²SCAN's_distance": {"ZBL": -1.5, "Kr–C": -1.1, "Molière": 2.5}, "of_the_methods_but_Hartree–Fock": {"spread_in_%_of_r²SCAN's_distance": 0.2, "against_ZBL": "all stop the atoms farther apart"}}]}, "momentum_transfer_cross_section": {"about": "The classical scattering integral of 1 − cos θ over the impact area, at that energy in the centre-of-mass frame, by our own quadrature. A calculated curve counts only where it's positive, so the pair's attraction is left out. The nuclear stopping is the energy that the moving atom loses to one at rest, integrated over the impact area, and so is that area times half its loss in a head-on collision. It's for the elements' mean masses, and leaves out electronic stopping.", "values": [{"energy_eV": 100, "area_Å²": {"r²SCAN": 4.18, "LDA": 4.1, "PBE0": 4.17, "ωB97M-V": 4.18, "Hartree–Fock": 4.3, "MP2": 4.17, "CCSD(T)": 4.19, "ZBL": 4.11, "Kr–C": 4.08, "Molière": 4.65}, "formulas'_errors_in_%_of_r²SCAN's_area": {"ZBL": -1.8, "Kr–C": -2.4, "Molière": 11.4}, "nuclear_stopping": {"Ar on Nb": {"energy_in_the_laboratory_eV": 143, "eV_Å²": {"r²SCAN": 251.0, "ZBL": 247.0}}, "Nb on Ar": {"energy_in_the_laboratory_eV": 333, "eV_Å²": {"r²SCAN": 585.0, "ZBL": 574.0}}}}, {"energy_eV": 300, "area_Å²": {"r²SCAN": 2.48, "LDA": 2.46, "PBE0": 2.48, "ωB97M-V": 2.48, "Hartree–Fock": 2.52, "MP2": 2.48, "CCSD(T)": 2.49, "ZBL": 2.39, "Kr–C": 2.4, "Molière": 2.82}, "formulas'_errors_in_%_of_r²SCAN's_area": {"ZBL": -3.7, "Kr–C": -3.4, "Molière": 13.7}, "nuclear_stopping": {"Ar on Nb": {"energy_in_the_laboratory_eV": 429, "eV_Å²": {"r²SCAN": 448.0, "ZBL": 431.0}}, "Nb on Ar": {"energy_in_the_laboratory_eV": 998, "eV_Å²": {"r²SCAN": 1040.0, "ZBL": 1000.0}}}}, {"energy_eV": 1000, "area_Å²": {"r²SCAN": 1.25, "LDA": 1.24, "PBE0": 1.25, "ωB97M-V": 1.25, "Hartree–Fock": 1.25, "MP2": 1.25, "CCSD(T)": 1.25, "ZBL": 1.21, "Kr–C": 1.22, "Molière": 1.44}, "formulas'_errors_in_%_of_r²SCAN's_area": {"ZBL": -3.3, "Kr–C": -2.6, "Molière": 15.0}, "nuclear_stopping": {"Ar on Nb": {"energy_in_the_laboratory_eV": 1430, "eV_Å²": {"r²SCAN": 751.0, "ZBL": 726.0}}, "Nb on Ar": {"energy_in_the_laboratory_eV": 3326, "eV_Å²": {"r²SCAN": 1750.0, "ZBL": 1690.0}}}}, {"energy_eV": 3000, "area_Å²": {"r²SCAN": 0.598, "LDA": 0.596, "PBE0": 0.598, "ωB97M-V": 0.598, "Hartree–Fock": 0.599, "MP2": 0.599, "CCSD(T)": 0.599, "ZBL": 0.585, "Kr–C": 0.591, "Molière": 0.664}, "formulas'_errors_in_%_of_r²SCAN's_area": {"ZBL": -2.2, "Kr–C": -1.2, "Molière": 11.0}, "nuclear_stopping": {"Ar on Nb": {"energy_in_the_laboratory_eV": 4290, "eV_Å²": {"r²SCAN": 1080.0, "ZBL": 1060.0}}, "Nb on Ar": {"energy_in_the_laboratory_eV": 9977, "eV_Å²": {"r²SCAN": 2510.0, "ZBL": 2460.0}}}}]}, "electronic_states": {"about": "In r²SCAN. The screening is the energy as a share of the bare nuclei's repulsion. The spin is the excess of electrons with one spin over those with the other, or 2S. Where S² is well over S(S + 1), the determinant mixes several spin states, and its spin needn't be the true ground state's. Other methods' spins are given where their lowest configuration's differs. A dipole is positive if the second atom's end is. The next configuration's energy is over the lowest's, and is given only where one that was run lies within 1 eV. It has to differ in its numbers of σ, π, δ or φ electrons, or of doubly filled orbitals.", "values": [{"distance_Å": 0.25, "screening": 0.188, "electrons": "24 σ, 26 π, 9 δ", "spin": 3, "S²": 3.82, "highest_filled_level_eV": -5.22, "dipole_D": 1.03, "next_configuration_eV": 0.72, "starts_tried": 23}, {"distance_Å": 0.3, "screening": 0.149, "electrons": "25 σ, 26 π, 8 δ", "spin": 3, "S²": 3.76, "highest_filled_level_eV": -4.93, "dipole_D": -0.21, "spin_in_other_methods": {"Hartree–Fock": 5}, "next_configuration_eV": 0.26, "starts_tried": 18}, {"distance_Å": 0.35, "screening": 0.121, "electrons": "25 σ, 26 π, 8 δ", "spin": 3, "S²": 3.75, "highest_filled_level_eV": -4.86, "dipole_D": -0.17, "next_configuration_eV": 0.88, "starts_tried": 17}, {"distance_Å": 0.4, "screening": 0.0972, "electrons": "26 σ, 25 π, 8 δ", "spin": 1, "S²": 0.78, "highest_filled_level_eV": -3.67, "dipole_D": -0.67, "spin_in_other_methods": {"Hartree–Fock": 3}, "next_configuration_eV": 0.3, "starts_tried": 13}, {"distance_Å": 0.45, "screening": 0.0778, "electrons": "26 σ, 25 π, 8 δ", "spin": 1, "S²": 0.78, "highest_filled_level_eV": -3.55, "dipole_D": -0.68, "spin_in_other_methods": {"Hartree–Fock": 3}, "next_configuration_eV": 0.3, "starts_tried": 13}, {"distance_Å": 0.5, "screening": 0.0634, "electrons": "25 σ, 26 π, 8 δ", "spin": 3, "S²": 3.75, "highest_filled_level_eV": -4.14, "dipole_D": 0.14, "spin_in_other_methods": {"LDA": 1, "PBE0": 1, "ωB97M-V": 1, "CCSD(T)": 1}, "next_configuration_eV": 0.12, "starts_tried": 14}, {"distance_Å": 0.6, "screening": 0.0443, "electrons": "25 σ, 26 π, 8 δ", "spin": 3, "S²": 3.75, "highest_filled_level_eV": -4.57, "dipole_D": 0.1, "starts_tried": 11}, {"distance_Å": 0.7, "screening": 0.0321, "electrons": "24 σ, 27 π, 8 δ", "spin": 1, "S²": 0.75, "highest_filled_level_eV": -3.72, "dipole_D": 2.76, "spin_in_other_methods": {"Hartree–Fock": 3}, "next_configuration_eV": 0.15, "starts_tried": 10}, {"distance_Å": 0.8, "screening": 0.0233, "electrons": "25 σ, 26 π, 8 δ", "spin": 3, "S²": 3.76, "highest_filled_level_eV": -4.28, "dipole_D": 1.03, "spin_in_other_methods": {"ωB97M-V": 1}, "next_configuration_eV": 0.4, "starts_tried": 12}, {"distance_Å": 0.9, "screening": 0.0167, "electrons": "25 σ, 26 π, 8 δ", "spin": 3, "S²": 3.76, "highest_filled_level_eV": -4.56, "dipole_D": 1.92, "spin_in_other_methods": {"MP2": 1}, "next_configuration_eV": 0.43, "starts_tried": 20}, {"distance_Å": 1.0, "screening": 0.0121, "electrons": "26 σ, 25 π, 8 δ", "spin": 1, "S²": 0.76, "highest_filled_level_eV": -3.79, "dipole_D": 0.89, "spin_in_other_methods": {"Hartree–Fock": 3}, "next_configuration_eV": 0.08, "starts_tried": 21}, {"distance_Å": 1.1, "screening": 0.00887, "electrons": "27 σ, 26 π, 6 δ", "spin": 5, "S²": 8.75, "highest_filled_level_eV": -4.46, "dipole_D": 0.14, "next_configuration_eV": 0.03, "starts_tried": 23}, {"distance_Å": 1.2, "screening": 0.00652, "electrons": "27 σ, 26 π, 6 δ", "spin": 5, "S²": 8.76, "highest_filled_level_eV": -3.98, "dipole_D": 0.35, "spin_in_other_methods": {"LDA": 3, "ωB97M-V": 3, "MP2": 1, "CCSD(T)": 1}, "next_configuration_eV": 0.22, "starts_tried": 22}, {"distance_Å": 1.3, "screening": 0.00483, "electrons": "28 σ, 25 π, 6 δ", "spin": 3, "S²": 3.76, "highest_filled_level_eV": -3.76, "dipole_D": 0.3, "spin_in_other_methods": {"Hartree–Fock": 5}, "next_configuration_eV": 0.02, "starts_tried": 19}, {"distance_Å": 1.4, "screening": 0.00357, "electrons": "27 σ, 26 π, 6 δ", "spin": 5, "S²": 8.75, "highest_filled_level_eV": -3.52, "dipole_D": 0.06, "spin_in_other_methods": {"LDA": 3, "PBE0": 3, "ωB97M-V": 3, "MP2": 3, "CCSD(T)": 3}, "next_configuration_eV": 0.01, "starts_tried": 21}, {"distance_Å": 1.5, "screening": 0.00262, "electrons": "27 σ, 26 π, 6 δ", "spin": 5, "S²": 8.75, "highest_filled_level_eV": -3.39, "dipole_D": -0.27, "spin_in_other_methods": {"LDA": 3, "PBE0": 3, "ωB97M-V": 3, "MP2": 3, "CCSD(T)": 3}, "next_configuration_eV": 0.16, "starts_tried": 21}, {"distance_Å": 1.6, "screening": 0.0019, "electrons": "27 σ, 26 π, 6 δ", "spin": 5, "S²": 8.76, "highest_filled_level_eV": -3.3, "dipole_D": -0.59, "spin_in_other_methods": {"LDA": 3, "ωB97M-V": 3, "MP2": 3, "CCSD(T)": 3}, "next_configuration_eV": 0.34, "starts_tried": 25}, {"distance_Å": 1.8, "screening": 0.000942, "electrons": "27 σ, 26 π, 6 δ", "spin": 5, "S²": 8.75, "highest_filled_level_eV": -3.27, "dipole_D": -1.08, "next_configuration_eV": 0.62, "starts_tried": 16}, {"distance_Å": 2.0, "screening": 0.000425, "electrons": "27 σ, 26 π, 6 δ", "spin": 5, "S²": 8.75, "highest_filled_level_eV": -3.2, "dipole_D": -1.36, "next_configuration_eV": 0.77, "starts_tried": 16}, {"distance_Å": 2.2, "screening": 0.000167, "electrons": "27 σ, 26 π, 6 δ", "spin": 5, "S²": 8.75, "highest_filled_level_eV": -3.19, "dipole_D": -1.51, "next_configuration_eV": 0.9, "starts_tried": 16}, {"distance_Å": 2.4, "screening": 5.1e-05, "electrons": "27 σ, 26 π, 6 δ", "spin": 5, "S²": 8.75, "highest_filled_level_eV": -3.24, "dipole_D": -1.55, "next_configuration_eV": 0.7, "starts_tried": 16}, {"distance_Å": 2.6, "screening": 5.41e-06, "electrons": "27 σ, 26 π, 6 δ", "spin": 5, "S²": 8.75, "highest_filled_level_eV": -3.32, "dipole_D": -1.49, "next_configuration_eV": 0.49, "starts_tried": 16}, {"distance_Å": 2.8, "screening": -9.23e-06, "electrons": "27 σ, 26 π, 6 δ", "spin": 5, "S²": 8.75, "highest_filled_level_eV": -3.4, "dipole_D": -1.33, "next_configuration_eV": 0.33, "starts_tried": 20}]}, "convergence_with_the_basis": [{"distance_Å": 0.4, "r²SCAN_eV": {"double_zeta": 2597.0, "triple_zeta": 2581.9, "quadruple_zeta": 2579.8}, "triple_over_quadruple_in_%": 0.1}, {"distance_Å": 0.8, "r²SCAN_eV": {"double_zeta": 313.8, "triple_zeta": 310.1, "quadruple_zeta": 309.2}, "triple_over_quadruple_in_%": 0.3}, {"distance_Å": 1.4, "r²SCAN_eV": {"double_zeta": 27.79, "triple_zeta": 27.12, "quadruple_zeta": 27.0}, "triple_over_quadruple_in_%": 0.5}, {"distance_Å": 2.0, "r²SCAN_eV": {"double_zeta": 2.343, "triple_zeta": 2.257, "quadruple_zeta": 2.246}, "triple_over_quadruple_in_%": 0.5}], "against_VASP": {"about": "How close VASP's PAW files can come. These are other runs than those above: r²SCAN without spin and with Fermi smearing of 0.3 eV, for the pair and its atoms, so that both codes treat spin and occupations alike. The values are free energies. VASP had its PBE-made files, a cubic box of 11 Å and the stated cutoff. Its error is against PySCF with all electrons, and includes those of its frozen cores, its overlapping spheres, its cutoff and its box, and that of PySCF's basis. The box's reached 3.5% in tests with Cs, at 3 eV. VASP's error is given as a percentage only where the all-electron repulsion is over 3 eV. A null is a run that didn't converge or finish, as VASP's may not where its spheres overlap far.", "values": [{"distance_Å": 0.9, "all_electrons_eV": 195.8, "VASP_eV": {"Ar and Nb_pv at 400 eV": 163.7, "Ar and Nb_sv at 400 eV": 177.4, "Ar_GW and Nb_sv_GW at 900 eV": 195.1}, "error_in_%": {"Ar and Nb_pv at 400 eV": -16.4, "Ar and Nb_sv at 400 eV": -9.4, "Ar_GW and Nb_sv_GW at 900 eV": -0.3}}, {"distance_Å": 1.0, "all_electrons_eV": 125.8, "VASP_eV": {"Ar and Nb_pv at 400 eV": 118.2, "Ar and Nb_sv at 400 eV": 120.8, "Ar_GW and Nb_sv_GW at 900 eV": 127.9}, "error_in_%": {"Ar and Nb_pv at 400 eV": -6.1, "Ar and Nb_sv at 400 eV": -4.0, "Ar_GW and Nb_sv_GW at 900 eV": 1.7}}, {"distance_Å": 1.1, "all_electrons_eV": 83.63, "VASP_eV": {"Ar and Nb_pv at 400 eV": 87.38, "Ar and Nb_sv at 400 eV": 83.11, "Ar_GW and Nb_sv_GW at 900 eV": 85.26}, "error_in_%": {"Ar and Nb_pv at 400 eV": 4.5, "Ar and Nb_sv at 400 eV": -0.6, "Ar_GW and Nb_sv_GW at 900 eV": 1.9}}, {"distance_Å": 1.2, "all_electrons_eV": 55.77, "VASP_eV": {"Ar and Nb_pv at 400 eV": 64.21, "Ar and Nb_sv at 400 eV": 56.46, "Ar_GW and Nb_sv_GW at 900 eV": 56.7}, "error_in_%": {"Ar and Nb_pv at 400 eV": 15.1, "Ar and Nb_sv at 400 eV": 1.2, "Ar_GW and Nb_sv_GW at 900 eV": 1.7}}, {"distance_Å": 1.3, "all_electrons_eV": 37.46, "VASP_eV": {"Ar and Nb_pv at 400 eV": 44.8, "Ar and Nb_sv at 400 eV": 37.86, "Ar_GW and Nb_sv_GW at 900 eV": 37.84}, "error_in_%": {"Ar and Nb_pv at 400 eV": 19.6, "Ar and Nb_sv at 400 eV": 1.1, "Ar_GW and Nb_sv_GW at 900 eV": 1.0}}, {"distance_Å": 1.4, "all_electrons_eV": 25.28, "VASP_eV": {"Ar and Nb_pv at 400 eV": 30.22, "Ar and Nb_sv at 400 eV": 25.38, "Ar_GW and Nb_sv_GW at 900 eV": 25.41}, "error_in_%": {"Ar and Nb_pv at 400 eV": 19.6, "Ar and Nb_sv at 400 eV": 0.4, "Ar_GW and Nb_sv_GW at 900 eV": 0.5}}, {"distance_Å": 1.5, "all_electrons_eV": 17.0, "VASP_eV": {"Ar and Nb_pv at 400 eV": 19.88, "Ar and Nb_sv at 400 eV": 16.98, "Ar_GW and Nb_sv_GW at 900 eV": 17.04}, "error_in_%": {"Ar and Nb_pv at 400 eV": 16.9, "Ar and Nb_sv at 400 eV": -0.1, "Ar_GW and Nb_sv_GW at 900 eV": 0.2}}, {"distance_Å": 1.6, "all_electrons_eV": 11.33, "VASP_eV": {"Ar and Nb_pv at 400 eV": 12.86, "Ar and Nb_sv at 400 eV": 11.28, "Ar_GW and Nb_sv_GW at 900 eV": 11.33}, "error_in_%": {"Ar and Nb_pv at 400 eV": 13.6, "Ar and Nb_sv at 400 eV": -0.4, "Ar_GW and Nb_sv_GW at 900 eV": 0.1}}, {"distance_Å": 1.8, "all_electrons_eV": 4.79, "VASP_eV": {"Ar and Nb_pv at 400 eV": 5.268, "Ar and Nb_sv at 400 eV": 4.781, "Ar_GW and Nb_sv_GW at 900 eV": 4.78}, "error_in_%": {"Ar and Nb_pv at 400 eV": 10.0, "Ar and Nb_sv at 400 eV": -0.2, "Ar_GW and Nb_sv_GW at 900 eV": -0.2}}, {"distance_Å": 2.0, "all_electrons_eV": 1.857, "VASP_eV": {"Ar and Nb_pv at 400 eV": 2.06, "Ar and Nb_sv at 400 eV": 1.861, "Ar_GW and Nb_sv_GW at 900 eV": 1.846}}, {"distance_Å": 2.2, "all_electrons_eV": 0.644, "VASP_eV": {"Ar and Nb_pv at 400 eV": 0.739, "Ar and Nb_sv at 400 eV": 0.647, "Ar_GW and Nb_sv_GW at 900 eV": 0.634}}]}, "run_times": ["a free atom's levels in PySCF, in r²SCAN and then Hartree–Fock, to choose its frozen core, 2 runs (1 atoms): 3 to 13 s each on 16 vCPUs (AMD EPYC).", "all-electron runs of a free atom in PySCF: a search of its configurations in r²SCAN, and then LDA, PBE0, ωB97M-V, Hartree–Fock, MP2 and CCSD(T), 2 runs (1 atoms): 6 to 170 s each on 16 vCPUs (AMD EPYC, Intel Xeon).", "all-electron runs of the pair at each distance in PySCF: a search of its configurations in r²SCAN, and then LDA, PBE0, ωB97M-V, Hartree–Fock, MP2 and CCSD(T) (2 atoms): 3,752 s on 32 vCPUs (AMD EPYC).", "a search of the pair's configurations, in all-electron Hartree–Fock in PySCF (2 atoms): 903 s on 16 vCPUs (Intel Xeon).", "all-electron runs of a free atom in PySCF, from each high-spin filling of its s and d orbitals: r²SCAN, LDA, PBE0, ωB97M-V, Hartree–Fock, MP2 and CCSD(T) (1 atoms): 182 s on 16 vCPUs (AMD EPYC).", "all-electron r²SCAN single points without spin in PySCF, of the pair and its atoms (2 atoms): 123 s on 16 vCPUs (AMD EPYC)."]}